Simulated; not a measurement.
{"series": "Loss of a proton from M(III) with 2 × imidazole, at a net charge of +3", "what_changes": "the element M", "about": "These values are gathered from the members' own records, and the series may have further members that aren't given here. A pair of members is compared in the methods that have both. The methods disagree on it if two put it in opposite orders, each by more than any stated margin, and it's otherwise too close to tell if one is within that margin. Signs are counted likewise. A percentage is null where the mean size is within the margin. Agreement between methods doesn't show that they're right.", "quantities": [{"quantity": "pKa, with 12 outer waters", "methods_and_checks": ["Single points in def2-TZVPD and SMD water, with any CCSD(T) in a local approximation (DLPNO) and near its basis limit, on B3LYP-D4's structures and vibrations of the lowest forms that a learned potential proposed, at 25 °C. Any CCSD(T) has ωB97M-V's outer waters. All methods share their arrangements, which scatter by about 6 kJ/mol a solute, so small differences between members may be chance. Against 183 pKa values of complexes and oxoacids that were measured, or follow from measured constants, ωB97M-V's values with 12 outer waters were 1.6 powers of ten off on average (26% of their mean size), with a mean error of −0.3. The other methods' average misses were: PBE0-D3(BJ) 2.2, r²SCAN-D4 2.6, CCSD(T) 2.1 (on 81). Between like-charged cases that differ only in the ion or the ligand, the 1548 changes were off by 55% of their measured mean size, and 90% of the 1221 of a power of ten or more had the right sign. Within one oxidation state, the 563 changes were off by 80% of their measured mean size, and 85% of the 362 of a power of ten or more had the right sign. The check of ωB97M-V, whose marks were 2 powers of ten, 50% and 85%, was missed. "], "members": [{"member": "Fe", "note": "[Fe(C₃H₄N₂)₂(H₂O)₄]³⁺ ⇌ [Fe(C₃H₄N₂)₂(OH)(H₂O)₃]²⁺ + H⁺.", "ωB97M-V": 3.3, "PBE0-D3(BJ)": 2.4, "r²SCAN-D4": 1.4}, {"member": "Ga", "note": "[Ga(C₃H₄N₂)₂(H₂O)₄]³⁺ ⇌ [Ga(C₃H₄N₂)₂(OH)(H₂O)₃]²⁺ + H⁺.", "ωB97M-V": 3.0, "PBE0-D3(BJ)": 2.3, "r²SCAN-D4": 1.3}, {"member": "Ru", "note": "[Ru(C₃H₄N₂)₂(H₂O)₄]³⁺ ⇌ [Ru(C₃H₄N₂)₂(OH)(H₂O)₃]²⁺ + H⁺.", "ωB97M-V": 0.9, "PBE0-D3(BJ)": -1.2, "r²SCAN-D4": -1.5}, {"member": "In", "note": "[In(C₃H₄N₂)₂(H₂O)₄]³⁺ ⇌ [In(C₃H₄N₂)₂(OH)(H₂O)₃]²⁺ + H⁺. Its record lists a doubt.", "ωB97M-V": 4.5, "PBE0-D3(BJ)": 3.6, "r²SCAN-D4": 2.5}], "agreement": {"margin": 0.5, "all methods": {"on_each_member's_sign": {"agree": 3, "disagree": 1}, "on_each_pair's_order": {"agree": 5, "disagree": 0, "too_close_to_tell": 1}}, "PBE0-D3(BJ) against ωB97M-V": {"on_each_member's_sign": {"agree": 3, "disagree": 1}, "on_each_pair's_order": {"agree": 5, "disagree": 0, "too_close_to_tell": 1}, "mean_difference": -1.15, "mean_absolute_difference_as_percent_of_the_mean_size": 39.3, "mean_absolute_difference_in_changes_between_members_as_percent_of_their_mean_size": 37.8}, "r²SCAN-D4 against ωB97M-V": {"on_each_member's_sign": {"agree": 3, "disagree": 1}, "on_each_pair's_order": {"agree": 5, "disagree": 0, "too_close_to_tell": 1}, "mean_difference": -2.0, "mean_absolute_difference_as_percent_of_the_mean_size": 68.4, "mean_absolute_difference_in_changes_between_members_as_percent_of_their_mean_size": 19.8}}}, {"quantity": "pKa, with no outer waters", "methods_and_checks": ["Single points in def2-TZVPD and SMD water, with any CCSD(T) in a local approximation (DLPNO) and near its basis limit, on B3LYP-D4's structures and vibrations of the lowest forms that a learned potential proposed, at 25 °C. Each species' form was chosen by ωB97M-V, allowing for outer waters, and so needn't be its lowest without them, or in another method. Against 184 pKa values of complexes and oxoacids that were measured, or follow from measured constants, ωB97M-V's values with no outer waters were 3.7 powers of ten off on average (61% of their mean size), with a mean error of −1.6. The other methods' average misses were: PBE0-D3(BJ) 3.7, r²SCAN-D4 3.6, LC-ωPBE-D3(BJ) 3.8, CCSD(T) 4.3 (on 98). Between like-charged cases that differ only in the ion or the ligand, the 1583 changes were off by 91% of their measured mean size, and 87% of the 1256 of a power of ten or more had the right sign. Within one oxidation state, the 564 changes were off by 118% of their measured mean size, and 85% of the 363 of a power of ten or more had the right sign. The check of ωB97M-V, whose marks were 2 powers of ten, 50% and 85%, was missed. "], "members": [{"member": "Fe", "note": "[Fe(C₃H₄N₂)₂(H₂O)₄]³⁺ ⇌ [Fe(C₃H₄N₂)₂(OH)(H₂O)₃]²⁺ + H⁺.", "ωB97M-V": -5.2, "PBE0-D3(BJ)": -2.5, "r²SCAN-D4": -4.7, "LC-ωPBE-D3(BJ)": -2.8}, {"member": "Ga", "note": "[Ga(C₃H₄N₂)₂(H₂O)₄]³⁺ ⇌ [Ga(C₃H₄N₂)₂(OH)(H₂O)₃]²⁺ + H⁺.", "ωB97M-V": -3.5, "PBE0-D3(BJ)": -0.7, "r²SCAN-D4": -2.3, "LC-ωPBE-D3(BJ)": -0.5}, {"member": "Ru", "note": "[Ru(C₃H₄N₂)₂(H₂O)₄]³⁺ ⇌ [Ru(C₃H₄N₂)₂(OH)(H₂O)₃]²⁺ + H⁺.", "PBE0-D3(BJ)": -3.9, "r²SCAN-D4": -6.3, "LC-ωPBE-D3(BJ)": -2.9}, {"member": "In", "note": "[In(C₃H₄N₂)₂(H₂O)₄]³⁺ ⇌ [In(C₃H₄N₂)₂(OH)(H₂O)₃]²⁺ + H⁺. Its record lists a doubt.", "ωB97M-V": -1.4, "PBE0-D3(BJ)": 1.4, "r²SCAN-D4": -0.2, "LC-ωPBE-D3(BJ)": 1.7}]}]}